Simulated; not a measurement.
{"formula": "La4CoNi3", "space_group": "Pmm2", "property": "electric field gradients and quadrupole couplings", "method": {"name": "r²SCAN", "program": "our DFT code", "known_error": "In our tests on 74 crystals, none a known magnet or with a U, 83 quadrupole couplings lay typically 10% from the measured ones, but small ones can be far off, and in four salts with nearly degenerate d orbitals Fe's Mössbauer splittings were mostly 1.6 to 3 times too large."}, "notes": ["The gradients are for atoms at rest. Vzz is the tensor's principal value of largest size. A coupling is the size of eQVzz/h, for the isotope's tabulated quadrupole moment Q (Stone, IAEA, INDC(NDS)-0833, 2021). A site's number counts its element's sites in the structure's order.", "The gradients are those of the magnetic state, whose order, uneven filling of the orbitals or slight distortion can give a site a gradient or an asymmetry that the structure's symmetry forbids. Where it makes a site's atoms differ, the largest is given. An NQR line leaves out the hyperfine field of that order, which would split it.", "The remaining notes are on the crystal's structure and ground state.", "r²SCAN puts the magnetic metals Cr, Fe and Co too low in energy beside many of their compounds, so one that has been made can seem unstable, most of all where that element is among its competing phases.", "r²SCAN can give a metal moments that are too large, or that the real one lacks, and can choose the wrong order."], "caution": "Some of these results are doubtful; see the notes after them.", "values": {"sites": {"La1": {"Vzz_1e21_V_per_m2": -2.79, "asymmetry": 0.31, "isotope": "139La", "quadrupole_coupling_size_MHz": 13.9, "highest_NQR_line_MHz": 2.95}, "La2": {"Vzz_1e21_V_per_m2": -3.04, "asymmetry": 0.3, "isotope": "139La", "quadrupole_coupling_size_MHz": 15.1, "highest_NQR_line_MHz": 3.21}, "La3": {"Vzz_1e21_V_per_m2": -2.97, "asymmetry": 0.53, "isotope": "139La", "quadrupole_coupling_size_MHz": 14.8, "highest_NQR_line_MHz": 3.08}, "La4": {"Vzz_1e21_V_per_m2": 2.45, "asymmetry": 0.61, "isotope": "139La", "quadrupole_coupling_size_MHz": 12.2, "highest_NQR_line_MHz": 2.51}, "Co": {"Vzz_1e21_V_per_m2": 5.43, "asymmetry": 0.22, "Vzz_axis": "along a", "isotope": "59Co", "quadrupole_coupling_size_MHz": 55.1, "highest_NQR_line_MHz": 11.8}, "Ni1": {"Vzz_1e21_V_per_m2": 3.67, "asymmetry": 0.1, "isotope": "61Ni", "quadrupole_coupling_size_MHz": 14.4, "highest_NQR_line_MHz": 7.21}, "Ni2": {"Vzz_1e21_V_per_m2": 3.68, "asymmetry": 0.18, "isotope": "61Ni", "quadrupole_coupling_size_MHz": 14.4, "highest_NQR_line_MHz": 7.25}, "Ni3": {"Vzz_1e21_V_per_m2": 3.72, "asymmetry": 0.63, "isotope": "61Ni", "quadrupole_coupling_size_MHz": 14.6, "highest_NQR_line_MHz": 7.75}}}, "structure": {"cell": {"a": 3.805, "b": 4.327, "c": 11.017}, "sites": [["La", "1a", 0, 0, 0], ["La", "1b", 0, 0.5, 0.27], ["La", "1c", 0.5, 0, 0.5075], ["La", "1d", 0.5, 0.5, 0.7746], ["Co", "1a", 0, 0, 0.717], ["Ni", "1b", 0, 0.5, 0.5653], ["Ni", "1c", 0.5, 0, 0.2076], ["Ni", "1d", 0.5, 0.5, 0.0704]], "relaxed_in": "r²SCAN", "starting_structure": "a calculated one from the Alexandria database"}, "ground_state": {"method": "r²SCAN", "program": "our DFT code", "energy_above_hull_meV_per_atom": 53, "magnetic_order": "antiferromagnetic"}, "notes_on_the_results": {"notes": ["By Löwdin's projections, Co's d orbitals hold 7.89 electrons, and dxy + dx²−y² − (dxz + dyz)/2 − dz² is +0.10, with z along the axis of Vzz. These counts move charge from anions to cations, so they compare only between sites with like neighbours, and to about 0.03 electron. A positive imbalance makes Vzz more positive, but uneven p orbitals, which aren't counted, often outweigh it.", "The gradient at Ni1, Ni2 and Ni3 is less sure than the known error says. In our repeats of gradients over 0.3 × 10²¹ V/m² that passed our other checks, our DFT code's and VASP's sizes differed by over a quarter at 17 of 48 sites of Ni and 12 of 44 of Ir, against 4% of all others.", "At La1, La2, La3, La4, Ni1, Ni2 and Ni3, a coarser mesh of k-points may change the gradient by up to a quarter, or by 0.04 × 10²¹ V/m² where it is small.", "The remaining notes are on the crystal's structure and ground state.", "Against the structure on which the magnetic orders were first compared, the lowest one's relaxation strains the crystal by up to 1.3% and shifts atoms by up to 0.08 Å."]}, "run_times": {"this_property": ["Our DFT code, r²SCAN single point with electric field gradients, 2 runs (16 atoms, spin-polarised): 98 s (264 k-points) and 2.2 min (540 k-points) on 16 vCPUs (AMD EPYC).", "Our DFT code, r²SCAN single point (16 atoms, 264 k-points, spin-polarised): 1.7 min on 16 vCPUs (AMD EPYC).", "Together these used 87 vCPU-minutes."]}}